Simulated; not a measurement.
{"formula": "CmFePO", "space_group": "P4/nmm", "property": "electric field gradients and quadrupole couplings", "method": {"name": "r²SCAN", "program": "dft", "known_error": "These runs use the DFT code's usual PAW data, as the ground state did."}, "notes": ["The gradients are for atoms at rest. Vzz is the tensor's principal value of largest size. A coupling is the size of eQVzz/h, for the isotope's tabulated quadrupole moment Q (Stone, IAEA, INDC(NDS)-0833, 2021).", "Spin–orbit coupling is left out, which can move the gradients at and beside Cm. In our tests it moved some heavy elements' by next to nothing, and Bi's in Bi₂Se₃ by over half.", "The gradients are those of the magnetic state, whose order, uneven filling of the orbitals or slight distortion can give a site a gradient or an asymmetry that the structure's symmetry forbids. Where it makes a site's atoms differ, the largest is given. An NQR line leaves out the hyperfine field of that order, which would split it.", "The remaining notes are on the crystal's structure and ground state.", "Nearly all the compounds of Cm from which the hull is built are copies of like elements' compounds, so a missing competing phase is likelier than usual.", "In square sheets of Fe in tetrahedra, r²SCAN gives moments that are too large, and often a gap. Real crystals with such sheets are mostly metals, with smaller moments or, as in FeSe and LiFeAs, no magnetic order.", "r²SCAN can give a metal moments that are too large, or that the real one lacks, and can choose the wrong order."], "caution": "Some of these results are doubtful; see the notes after them.", "values": {"sites": {"Cm": {"Vzz_1e21_V_per_m2": null}, "Fe": {"Vzz_1e21_V_per_m2": 2.51, "asymmetry": 0.3}, "P": {"Vzz_1e21_V_per_m2": -0.78, "asymmetry": 0.39}, "O": {"Vzz_1e21_V_per_m2": 1.19, "asymmetry": 0.59, "Vzz_axis": "along c", "isotope": "17O", "quadrupole_coupling_size_MHz": 0.735, "highest_NQR_line_MHz": 0.208}}}, "structure": {"origin_choice": 2, "cell": {"a": 3.892, "c": 8.359}, "sites": [["Cm", "2c", 0.25, 0.25, 0.3536], ["Fe", "2a", 0.75, 0.25, 0], ["P", "2c", 0.25, 0.25, 0.8522], ["O", "2b", 0.75, 0.25, 0.5]], "relaxed_in": "r²SCAN", "starting_structure": "a guess, made by putting other elements into another crystal's structure, with its cell estimated from like compounds, by learned potentials and a fit to DFT's volumes"}, "ground_state": {"method": "r²SCAN", "program": "dft", "energy_above_hull_meV_per_atom": 0, "magnetic_order": "antiferromagnetic", "kind_of_order_is_decided_in_this_method": false}, "notes_on_the_results": {"notes": ["In 10²¹ V/m², Vzz comes out as +16.8 (asymmetry 0.35) at Cm. That isn't given as a value, since the f shell may be partly filled, and this calculation can't be relied on for which of its orbitals are filled.", "By Löwdin's projections in the DFT code, O's p orbital along the axis of Vzz holds 1.62 electrons, and the two across it 1.63 each on average. These counts move charge from anions to cations, so they compare only between sites with like neighbours, and to about 0.03 electron. In our tests an imbalance of under 0.2 electron followed the gradient poorly.", "At Fe and P, a coarser mesh of k-points may change the gradient by up to a quarter, or by 0.04 × 10²¹ V/m² where it is small.", "The remaining notes are on the crystal's structure and ground state.", "In its magnetic order, a distortion strains the crystal by up to 1.0% and shifts atoms by up to 0.01 Å, which is averaged out in the structure that is given.", "Its orders lie further apart than couplings of spins could put them, mostly by their fillings of the 5f orbitals, so the order is in doubt."]}, "run_times": {"this_property": ["r²SCAN single point with electric field gradients (16 atoms, 756 k-points, spin-polarised): 80 s on 16 vCPUs (Intel Xeon).", "r²SCAN single point with electric field gradients on a coarser k-mesh as a check (16 atoms, 360 k-points, spin-polarised): 36 s on 16 vCPUs (Intel Xeon).", "r²SCAN single point (16 atoms, 150 k-points, spin-polarised): 89 s on 16 vCPUs (Intel Xeon).", "Together these used 55 vCPU-minutes."]}}